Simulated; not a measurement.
{"formula": "Ca2CuAu", "space_group": "Amm2", "property": "orbital make-up of the electronic states", "method": {"name": "r²SCAN, with Löwdin's projections of the states", "program": "our DFT code", "known_error": "In our tests on 61 crystals, our DFT code and VASP agreed within 0.05 eV on a centre and 1 point on a share nine times in ten, but another choice of orbitals often changes a share by 10 to 60% of itself, and typically moves a centre by 0.1 eV, or by 0.3 for an early metal's d and 0.7 for a metal's p."}, "notes": ["Our DFT code projects the states on free atoms' orbitals, made orthogonal by Löwdin's method, and our own script averages over energy, so counts and shares are approximate.", "A shell's centre is the mean energy of the middle 80% of its filled states, over all its element's atoms, and its marks are the means around their 10% and 90% points. Its count includes its share of the bonds, so a formally empty shell has one too.", "Energies are from the Fermi level, and states are counted down to −12 eV. A shell may have gaps between its marks, so its centre is a mean and needn't be a level. Weight in a distant band can pull a mark far out, and the centre too.", "Densities of states are of both spins, and are converged to about 5%, except beside narrow peaks and in dips. Those at the Fermi level are averaged over about 0.1 eV, so beside a steep edge they take in its tail.", "The empty d shell of Ca is projected on for the shares, and not for the counts.", "The d shell of Ca is wide enough to take in part of the neighbours' states, so its weight at the Fermi level can be too high.", "These states are calculated without spin–orbit coupling, which would split Au 5d."], "caution": "Some of these results are doubtful; see the notes after them.", "structure": {"cell": {"a": 4.386, "b": 4.126, "c": 10.823}, "sites": [["Ca", "2a", 0, 0, 0], ["Ca", "2b", 0.5, 0, 0.2843], ["Cu", "2a", 0, 0, 0.7076], ["Au", "2b", 0.5, 0, 0.5744]], "relaxed_in": "r²SCAN", "starting_structure": "a calculated one from the Open Quantum Materials Database"}, "values": {"filled_shells": {"Cu 3d": {"electrons_per_atom": 9.9, "centre_eV": -2.87, "lower_mark_eV": -3.6, "upper_mark_eV": -2.5}, "Au 5d": {"electrons_per_atom": 9.8, "centre_eV": -5.08, "lower_mark_eV": -5.4, "upper_mark_eV": -4.2}}, "states_at_the_fermi_level_per_eV_per_atom": 0.55, "mean_states_per_eV_per_atom_in_ranges_from_the_fermi_level": {"−1.5 to 0 eV": 0.32, "−0.3 to 0 eV": 0.44, "0 to 0.3 eV": 0.58, "0 to 1.5 eV": 0.73}, "shares_at_the_fermi_level_percent": {"Ca 3d": 46, "Cu 3d": 3, "Au 5d": 2, "the rest": 49}, "states_at_the_fermi_level_per_eV_per_atom_of_its_element": {"Ca 3d": 0.51, "Cu 3d": 0.059, "Au 5d": 0.046}}, "ground_state": {"method": "r²SCAN", "program": "our DFT code", "energy_above_hull_meV_per_atom": 20, "magnetic_order": "none"}, "notes_on_the_results": {"notes": ["Within 1.5 eV of the Fermi level the density of states, per eV and atom and averaged over about 0.1 eV, is highest (0.84) at +0.90 eV. Within 1.5 eV of the Fermi level it is lowest (0.14) at −1.40 eV.", "The rest of the states lies in shells that aren't named, such as most elements' outer s, or in no orbital, as between the atoms. At the Fermi level it is so large that the named shells are a poor description. Most metals' empty p shells aren't projected on, so their neighbours' counts and shares take in part of that weight."]}, "run_times": {"this_property": ["Our DFT code, r²SCAN single point with density of states, 2 runs (4 atoms, 648 k-points, 4,335-point k-mesh for the density of states): 22 to 24 s each on 16 vCPUs (AMD EPYC).", "Of these, the runs added for the analysis of the shells (methods run: r²SCAN) used 6.4 vCPU-minutes.", "Of these, the runs added for the analysis of the Fermi level (methods run: r²SCAN) used 5.9 vCPU-minutes.", "A calculation may also rest on runs that weren't added for it."]}}